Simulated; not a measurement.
{"formula": "CaLa5Sn3", "space_group": "P6_3/mcm", "property": "a calculation that gave no result", "of": {"calculation": "magnetocrystalline anisotropy", "settings": {"functional": "r2SCAN", "self-consistent": false}}, "method": {"name": "magnetocrystalline anisotropy, for the crystal as relaxed in r²SCAN", "program": "dft"}, "notes": ["The remaining notes are on the crystal's structure and ground state.", "r²SCAN can give a metal moments that are too large, or that the real one lacks, and can choose the wrong order."], "structure": {"cell": {"a": 9.821, "c": 6.953}, "sites": [["Ca", "2b", 0, 0, 0], ["La", "4d", "1/3", "2/3", 0], ["La", "6g", 0.3331, 0, 0.25], ["Sn", "6g", 0.6679, 0, 0.25]], "relaxed_in": "r²SCAN", "starting_structure": "a calculated one from the Alexandria database"}, "ground_state": {"method": "r²SCAN", "program": "dft", "energy_above_hull_meV_per_atom": 16, "magnetic_order": "ferromagnetic"}, "notes_on_the_results": {"notes": ["The anisotropy is not settled, since the spins' response to spin–orbit coupling could not be solved."]}, "run_times": {"this_calculation": ["r²SCAN single point with force-theorem magnetic anisotropy, stopped by an error (18 atoms, 96 k-points, spin-polarised): 2.0 min on 16 vCPUs (AMD EPYC)."]}}